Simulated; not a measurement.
{"formula": "RuIr", "space_group": "Pmmn", "property": "plasma frequency and Fermi velocity", "method": {"name": "r²SCAN", "program": "The DFT code and BoltzTraP2 26.3.1", "known_error": "In our tests on 28 metals, its plasma frequencies missed the measured ones by 13% in the median and were mostly too high, most of all in the magnets Fe and FeSn, at 1.7 and 2.6 times the measured."}, "notes": ["BoltzTraP2 interpolated the bands from 3850 irreducible k-points. The sums over the Fermi surface are at 300 K, without spin–orbit coupling. The plasma frequency is Drude's, unscreened. All electrons are taken to have one mean free path λ, which isn't calculated. Correlations that make electrons heavier are left out."], "values": {"plasma_frequency_eV": 8.22, "rms_fermi_velocity_1e5_m_per_s": 6.53, "resistivity_times_mean_free_path_1e-16_ohm_m2": 5.03, "lowest_plasma_frequency_eV": 7.9, "highest_plasma_frequency_eV": 8.4, "resistivity_times_mean_free_path_along_best_axis_1e-16_ohm_m2": 4.5, "resistivity_times_mean_free_path_along_worst_axis_1e-16_ohm_m2": 5.76}, "structure": {"origin_choice": 2, "cell": {"a": 2.723, "b": 4.315, "c": 4.716}, "sites": [["Ru", "2a", 0.25, 0.25, 0.0822], ["Ir", "2b", 0.25, 0.75, 0.4147]], "relaxed_in": "r²SCAN", "starting_structure": "a calculated one from the Alexandria database"}, "ground_state": {"method": "r²SCAN", "program": "dft", "energy_above_hull_meV_per_atom": 21, "magnetic_order": "none"}, "notes_on_the_results": {"notes": ["The plasma frequency is 8.40 eV along b, 8.36 along a and 7.90 along c, with a root mean square of 8.22. On their own k-mesh, these sums have 0.84 states per eV and atom at the Fermi level.", "The resistivity times λ is 4.50 × 10⁻¹⁶ Ω m² along b, 5.01 along a and 5.76 along c, with a harmonic mean of 5.03.", "The remaining notes are on the crystal's structure and ground state.", "The crystal lies 21 meV per atom above another structure of this formula, one from our own calculations in space group Pmma."]}, "run_times": {"this_property": ["r²SCAN single point with band energies, 5 runs (4 atoms, 770 k-points): from 9 s (bands at 320 k-points) to 19 s (bands at 236 k-points) on 4 vCPUs (Intel Xeon), summing to 68 s.", "r²SCAN single point with band energies, 4 runs (4 atoms, 770 k-points): from 7 s (bands at 1,440 k-points) to 9 s (bands at 1,283 k-points) on 16 vCPUs (Intel Xeon), summing to 32 s.", "BoltzTraP2, band interpolation and Boltzmann transport, 3 runs (4 atoms, 9 bands): from 12 s (236 irreducible k-points) to 22 s (1,440 irreducible k-points) on 4 vCPUs (AMD EPYC), summing to 47 s.", "BoltzTraP2, band interpolation and Boltzmann transport (4 atoms, 9 bands, 3,850 irreducible k-points): 47 s on 32 vCPUs (AMD EPYC).", "Together these used 41 vCPU-minutes."]}}